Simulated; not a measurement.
{"formula": "BaC2O4·H2O", "space_group": "C2/m", "property": "Bader charges", "method": {"name": "r²SCAN, with Bader's analysis of the density", "program": "our DFT code", "known_error": "In our tests on over 100 crystals, our DFT code's and VASP's mean charges of an element differed by 0.01 e in the median, and by about 0.3 e at most, in perchlorates, where our DFT code's match a calculation with all the electrons."}, "notes": ["A Bader charge is not an oxidation state: in a salt it's usually smaller, and in an alloy it also counts how the atoms share the space.", "Our own script averages the atoms' charges, and gives any maximum of the density on a bond between two like atoms of a non-metal or metalloid to those atoms.", "The remaining notes are on the crystal's structure and ground state.", "The gap in r²SCAN is typically 20 to 30% too narrow, by our tests."], "structure": {"cell": {"a": 10.147, "b": 7.929, "c": 6.897, "beta": 122.48}, "sites": [["Ba", "4i", 0.2172, 0, 0.3179], ["H", "8j", 0.0462, 0.3975, 0.828], ["C", "8j", 0.1385, 0.0989, 0.7619], ["O", "4i", 0.475, 0, 0.263], ["O", "8j", 0.0879, 0.1676, 0.8742], ["O", "8j", 0.1857, 0.1708, 0.6487]], "relaxed_in": "r²SCAN", "starting_structure": "a measured one, of the deuterated compound, from the Crystallography Open Database"}, "values": {"mean_charges_e": {"Ba": 1.7, "H": 0.63, "C": 1.73, "O": -1.28}, "mean_basin_volumes_Å3": {"Ba": 23.5, "H": 2.2, "C": 4.7, "O": 16.0}}, "ground_state": {"method": "r²SCAN", "program": "our DFT code", "energy_above_hull_meV_per_atom": 46, "magnetic_order": "none"}, "run_times": {"this_property": ["Our DFT code, r²SCAN single point with Bader charges (20 atoms, 180 k-points): 8 s on 16 vCPUs (AMD EPYC)."]}}